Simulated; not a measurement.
{"formula": "Zn5Se4S", "space_group": "R3m", "property": "orbital make-up of the electronic states", "method": {"name": "r²SCAN, with Löwdin's projections of the states", "program": "our DFT code", "known_error": "In our tests on 61 crystals, our DFT code and VASP agreed within 0.05 eV on a centre and 1 point on a share nine times in ten, but another choice of orbitals often changes a share by 10 to 60% of itself, and typically moves a centre by 0.1 eV, or by 0.3 for an early metal's d and 0.7 for a metal's p."}, "notes": ["Our DFT code projects the states on free atoms' orbitals, made orthogonal by Löwdin's method, and our own script averages over energy, so counts and shares are approximate.", "A shell's centre is the mean energy of the middle 80% of its filled states, over all its element's atoms, and its marks are the means around their 10% and 90% points. Its count includes its share of the bonds, so a formally empty shell has one too.", "In our tests against measurement (in arXiv:1505.05245 and arXiv:2007.11150), r²SCAN put the d states of Zn and Cd 1.6 to 3.2 eV too high.", "Energies are from the valence-band top, and states are counted down to −17 eV. A shell may have gaps between its marks, so its centre is a mean and needn't be a level. Weight in a distant band can pull a mark far out, and the centre too.", "The shares of the highest filled and the lowest empty state are means over any states that are degenerate with them. Those within 0.3 eV can differ, since a flatter band nearby can outweigh that state.", "These states are calculated without spin–orbit coupling, which would split Se 4p.", "The remaining notes are on the crystal's structure and ground state.", "The gap in r²SCAN is typically 20 to 30% too narrow, by our tests."], "caution": "Some of these results are doubtful; see the notes after them.", "structure": {"cell": {"a": 3.967, "c": 48.601}, "sites": [["Zn", "3a", 0, 0, 0], ["Zn", "3a", 0, 0, 0.1978], ["Zn", "3a", 0, 0, 0.3956], ["Zn", "3a", 0, 0, 0.5988], ["Zn", "3a", 0, 0, 0.7968], ["Se", "3a", 0, 0, 0.1474], ["Se", "3a", 0, 0, 0.5484], ["Se", "3a", 0, 0, 0.7464], ["Se", "3a", 0, 0, 0.9494], ["S", "3a", 0, 0, 0.3476]], "relaxed_in": "r²SCAN", "starting_structure": "a calculated one from the Materials Project"}, "values": {"filled_shells": {"Zn 3d": {"electrons_per_atom": 10.0, "centre_eV": -6.44, "lower_mark_eV": -6.7, "upper_mark_eV": -5.9}, "Se 4p": {"electrons_per_atom": 5.2, "centre_eV": -2.51, "lower_mark_eV": -5.5, "upper_mark_eV": -0.8}, "S 3p": {"electrons_per_atom": 5.2, "centre_eV": -2.95, "lower_mark_eV": -5.9, "upper_mark_eV": -1.3}}, "shares_within_0.3_eV_of_the_valence_band_top_percent": {"Se 4p": 84, "Zn 3d": 7, "S 3p": 6, "the rest": 3}, "shares_within_0.3_eV_of_the_conduction_band_bottom_percent": {"Se 4p": 5, "S 3p": 2, "the rest": 93}, "shares_of_the_highest_filled_state_percent": {"Se 4p": 88, "Zn 3d": 7, "S 3p": 3, "the rest": 2}, "shares_of_the_lowest_empty_state_percent": {"the rest": 100}}, "ground_state": {"method": "r²SCAN", "program": "our DFT code", "energy_above_hull_meV_per_atom": 8, "magnetic_order": "none"}, "notes_on_the_results": {"notes": ["The rest of the states lies in shells that aren't named, such as most elements' outer s, or in no orbital, as between the atoms. At the conduction-band bottom it is so large that the named shells are a poor description. Most metals' empty p shells aren't projected on, so their neighbours' counts and shares take in part of that weight."]}, "run_times": {"this_property": ["Our DFT code, r²SCAN single point with density of states (10 atoms, 8×8×8 k-mesh, 16×16×16 k-mesh for the density of states): 78 s on 16 vCPUs (AMD EPYC)."]}}